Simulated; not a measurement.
{"formula": "LaPt3Ge", "space_group": "I4mm", "property": "plasma frequency and Fermi velocity", "method": {"name": "r²SCAN", "program": "The DFT code and BoltzTraP2 26.3.1", "known_error": "In our tests on 28 metals, its plasma frequencies missed the measured ones by 13% in the median and were mostly too high, most of all in the magnets Fe and FeSn, at 1.7 and 2.6 times the measured."}, "notes": ["BoltzTraP2 interpolated the bands from 525 irreducible k-points. The sums over the Fermi surface are at 300 K, without spin–orbit coupling. The plasma frequency is Drude's, unscreened. All electrons are taken to have one mean free path λ, which isn't calculated. Correlations that make electrons heavier are left out."], "structure": {"cell": {"a": 4.139, "c": 11.222}, "sites": [["La", "2a", 0, 0, 0], ["Pt", "2a", 0, 0, 0.419], ["Pt", "4b", 0, 0.5, 0.2531], ["Ge", "2a", 0, 0, 0.6326]], "relaxed_in": "r²SCAN", "starting_structure": "a calculated one from the Alexandria database"}, "values": {"plasma_frequency_eV": 3.6, "rms_fermi_velocity_1e5_m_per_s": 4.24, "resistivity_times_mean_free_path_1e-16_ohm_m2": 17.3, "lowest_plasma_frequency_eV": 3.28, "highest_plasma_frequency_eV": 4.16, "resistivity_times_mean_free_path_along_best_axis_1e-16_ohm_m2": 13.3, "resistivity_times_mean_free_path_along_worst_axis_1e-16_ohm_m2": 20.3}, "ground_state": {"method": "r²SCAN", "program": "dft", "energy_above_hull_meV_per_atom": 16, "magnetic_order": "none"}, "notes_on_the_results": {"notes": ["The plasma frequency is 3.28 eV in the ab plane and 4.16 along c, with a root mean square of 3.60. On their own k-mesh, these sums have 0.53 states per eV and atom at the Fermi level.", "The resistivity times λ is 20.3 × 10⁻¹⁶ Ω m² in the ab plane and 13.3 along c, with a harmonic mean of 17.3.", "The remaining notes are on the crystal's structure and ground state.", "The crystal lies 16 meV per atom above another structure of this formula, one built by analogy with a form of LaPd₃Ge, in space group Cmcm."]}, "run_times": {"this_property": ["r²SCAN single point with band energies, 4 runs (5 atoms, 512 k-points): from 18 s (bands at 89 k-points) to 31 s (bands at 320 k-points) on 4 vCPUs (Intel Xeon), summing to 1.7 min.", "r²SCAN single point with band energies (5 atoms, 512 k-points, bands at 525 k-points): 11 s on 16 vCPUs (AMD EPYC).", "BoltzTraP2, band interpolation and Boltzmann transport, 3 runs (5 atoms, 4 bands): from 4 s (187 irreducible k-points) to 6 s (525 irreducible k-points) on 4 vCPUs, summing to 16 s.", "Together these used 11 vCPU-minutes."]}}